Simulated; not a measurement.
{"formula": "BaCaAu2In2", "space_group": "P-3m1", "property": "surface energy and work function", "of": {"face": "(1 0 -1 1)", "termination": "half a plane of Ca, with Au at 0.53 Å beneath it as cut"}, "method": {"name": "r²SCAN on a slab", "program": "dft"}, "notes": ["The cut leaves half of one plane on each side, and a face that ends in a whole plane can have very different values.", "The cut breaks 9.0 Ba–Au (3.75 Å), 6.8 Ca–Au (3.21 Å), 6.8 Ca–In (3.23 Å), 4.5 Au–In (2.81 Å), 4.5 Ba–In (3.72 Å) and 2.3 Ba–Ca (4.02 Å) bonds per nm², for the two new faces together.", "The slab is bare and stoichiometric. A learned potential (PET-OMat) chose its cut and starting positions, from which r²SCAN relaxed it.", "The values leave out spin–orbit coupling."], "caution": "Some of these results are doubtful; see the notes after them.", "values": {"surface_energy_J_per_m2": null, "work_function_eV": null}, "structure": {"cell": {"a": 4.871, "c": 8.042}, "sites": [["Ba", "1a", 0, 0, 0], ["Ca", "1b", 0, 0, 0.5], ["Au", "2d", "1/3", "2/3", 0.3081], ["In", "2d", "1/3", "2/3", 0.6966]], "relaxed_in": "r²SCAN", "starting_structure": "a calculated one from the Alexandria database", "slab": {"atoms": 48, "thickness_A": 14.9, "surface_cell": {"a": 9.4, "b": 9.74, "gamma": 105.0}}}, "ground_state": {"method": "r²SCAN", "program": "dft", "energy_above_hull_meV_per_atom": 24, "magnetic_order": "none"}, "notes_on_the_results": {"notes": ["More than 3.5 Å below the face, neighbouring atoms move 0.6 Å against each other as the slab relaxes, so it may no longer be a piece of this crystal. So its figures are unreliable, and none is given as a value."], "on_the_method": {"known_error": "None applies, since it gives no value."}}, "run_times": {"this_property": ["The learned potential PET-OMat, first guess at the structure, which DFT may not use (6 atoms): 8 s on 4 vCPUs (AMD EPYC).", "The learned potential PET-OMat, screening and relaxations of candidate slabs, 3 runs (at most 112 atoms): from 46 s (1 face) to 3.3 min (12 faces) on 16 vCPUs (AMD EPYC), summing to 5.3 min.", "r²SCAN relaxation in a fixed cell, 7 runs (cell with vacuum): from 25 s (12 atoms, 64 k-points, 4 steps) to 5.7 min (48 atoms, 24 k-points, 5 steps) on 16 vCPUs (Intel Xeon), summing to 18 min.", "r²SCAN single point, 4 runs: from 45 s (6 atoms, 1,296 k-points) to 2.4 min (6 atoms, 1,344 k-points) on 4 vCPUs (Intel Xeon), summing to 6.5 min.", "r²SCAN single point, 10 runs: from 61 s (24 atoms, 84 k-points, cell with vacuum) to 5.1 min (48 atoms, 48 k-points, cell with vacuum) on 16 vCPUs (Intel Xeon), summing to 21 min.", "Together these used 12 vCPU-hours.", "These runs were for 7 cuts of its faces together."]}}